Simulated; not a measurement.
{"formula": "FeNi9Si2", "space_group": "P4/mmm", "property": "plasma frequency and Fermi velocity", "method": {"name": "r²SCAN", "program": "The DFT code and BoltzTraP2 26.3.1", "known_error": "In our tests on 28 metals, its plasma frequencies missed the measured ones by 13% in the median and were mostly too high, most of all in the magnets Fe and FeSn, at 1.7 and 2.6 times the measured."}, "notes": ["BoltzTraP2 interpolated the bands from 385 irreducible k-points. The sums over the Fermi surface are at 300 K, without spin–orbit coupling. The plasma frequency is Drude's, unscreened. All electrons are taken to have one mean free path λ, which isn't calculated. Correlations that make electrons heavier are left out.", "These are the figures of the magnetic order that is given, and can change much with that order.", "The remaining notes are on the crystal's structure and ground state.", "r²SCAN puts the magnetic metals Cr, Fe and Co too low in energy beside many of their compounds, so one that has been made can seem unstable, most of all where that element is among its competing phases.", "r²SCAN can give a metal moments that are too large, or that the real one lacks, and can choose the wrong order."], "caution": "The crystal's structure or ground state is in some doubt; see the notes after the results.", "values": {"plasma_frequency_eV": 2.69, "rms_fermi_velocity_1e5_m_per_s": 2.54, "resistivity_times_mean_free_path_1e-16_ohm_m2": 23.0, "lowest_plasma_frequency_eV": 2.25, "highest_plasma_frequency_eV": 2.89, "resistivity_times_mean_free_path_along_best_axis_1e-16_ohm_m2": 20.3, "resistivity_times_mean_free_path_along_worst_axis_1e-16_ohm_m2": 30.9, "spin_polarisation_of_current_percent": 64}, "structure": {"cell": {"a": 3.49, "c": 10.41}, "sites": [["Fe", "1a", 0, 0, 0], ["Ni", "1c", 0.5, 0.5, 0], ["Ni", "2e", 0, 0.5, 0.5], ["Ni", "2h", 0.5, 0.5, 0.3356], ["Ni", "4i", 0, 0.5, 0.1694], ["Si", "2g", 0, 0, 0.3346]], "relaxed_in": "r²SCAN", "starting_structure": "a calculated one from the Alexandria database"}, "ground_state": {"method": "r²SCAN", "program": "dft", "energy_above_hull_meV_per_atom": 15, "magnetic_order": "ferromagnetic", "kind_of_order_is_decided_in_this_method": false}, "notes_on_the_results": {"notes": ["The plasma frequency is 2.89 eV in the ab plane and 2.25 along c, with a root mean square of 2.69.", "The resistivity times λ is 20.3 × 10⁻¹⁶ Ω m² in the ab plane and 30.9 along c, with a harmonic mean of 23.0.", "The mean plasma frequency is 2.44 eV for the majority spin and 1.14 eV for the minority spin, which add in squares. In these sums the two spins have 0.10 and 0.35 states per eV and atom, with root-mean-square velocities of 4.84 and 1.22 × 10⁵ m/s. With one relaxation time, the current's spin polarisation is 64%, in favour of the majority spin.", "The remaining notes are on the crystal's structure and ground state.", "The magnetic order is undecided, since the lowest states are too close to rank with confidence."]}, "run_times": {"this_property": ["r²SCAN single point with band energies, 6 runs (12 atoms, 784 k-points, spin-polarised): from 18 s (bands at 72 k-points) to 55 s (bands at 320 k-points) on 16 vCPUs (AMD EPYC), summing to 3.1 min.", "BoltzTraP2, band interpolation and Boltzmann transport, 3 runs (12 atoms, 21 bands): from 7 s (72 irreducible k-points) to 10 s (385 irreducible k-points) on 4 vCPUs (AMD EPYC), summing to 25 s.", "Together these used 52 vCPU-minutes."]}}